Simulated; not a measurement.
{"formula": "PdPt2Te2", "space_group": "P-1", "property": "plasma frequency and Fermi velocity", "method": {"name": "r²SCAN", "program": "The DFT code and BoltzTraP2 26.3.1", "known_error": "In our tests on 28 metals, its plasma frequencies missed the measured ones by 13% in the median and were mostly too high, most of all in the magnets Fe and FeSn, at 1.7 and 2.6 times the measured."}, "notes": ["BoltzTraP2 interpolated the bands from 4324 irreducible k-points. The sums over the Fermi surface are at 300 K, without spin–orbit coupling. The plasma frequency is Drude's, unscreened. All electrons are taken to have one mean free path λ, which isn't calculated. Correlations that make electrons heavier are left out."], "structure": {"cell": {"a": 5.527, "b": 6.719, "c": 6.821, "alpha": 118.52, "beta": 103.34, "gamma": 101.74}, "sites": [["Pd", "2i", 0.2457, 0.0247, 0.4792], ["Pt", "2i", 0.1405, 0.4714, 0.7282], ["Pt", "2i", 0.381, 0.2764, 0.264], ["Te", "2i", 0.1421, 0.8885, 0.7824], ["Te", "2i", 0.3167, 0.6111, 0.195]], "relaxed_in": "r²SCAN", "starting_structure": "a calculated one from the Alexandria database"}, "values": {"plasma_frequency_eV": 3.81, "rms_fermi_velocity_1e5_m_per_s": 5.43, "resistivity_times_mean_free_path_1e-16_ohm_m2": 19.5, "lowest_plasma_frequency_eV": 3.63, "highest_plasma_frequency_eV": 3.97, "resistivity_times_mean_free_path_along_best_axis_1e-16_ohm_m2": 18.2, "resistivity_times_mean_free_path_along_worst_axis_1e-16_ohm_m2": 21.1}, "ground_state": {"method": "r²SCAN", "program": "dft", "energy_above_hull_meV_per_atom": 118, "magnetic_order": "none"}, "notes_on_the_results": {"notes": ["The plasma frequency is 3.97 eV at 24° from a, 3.82 at 18° from [101] and 3.63 at 18° from the normal to the ac plane, with a root mean square of 3.81. On their own k-mesh, these sums have 0.38 states per eV and atom at the Fermi level.", "The resistivity times λ is 18.2 × 10⁻¹⁶ Ω m² at 17° from [10−1], 19.4 along [101] and 21.1 at 13° from the normal to the ac plane, with a harmonic mean of 19.5."]}, "run_times": {"this_property": ["r²SCAN single point with band energies, 11 runs (10 atoms, 245 k-points): from 23 s (bands at 212 k-points) to 1.8 min (bands at 1,081 k-points) on 16 vCPUs (Intel Xeon), summing to 9.2 min.", "BoltzTraP2, band interpolation and Boltzmann transport, 3 runs (10 atoms, 6 bands): from 5 s (212 irreducible k-points) to 16 s (1,531 irreducible k-points) on 4 vCPUs (AMD EPYC), summing to 28 s.", "BoltzTraP2, band interpolation and Boltzmann transport (10 atoms, 6 bands, 4,324 irreducible k-points): 35 s on 32 vCPUs (AMD EPYC).", "Together these used 2.8 vCPU-hours."]}}